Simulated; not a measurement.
{"formula": "Dy2RuB6", "space_group": "Pbam", "property": "plasma frequency and Fermi velocity", "method": {"name": "r²SCAN", "program": "Our DFT code and BoltzTraP2 26.3.1", "known_error": "In our tests on 28 metals, its plasma frequencies missed the measured ones by 13% in the median and were mostly too high, most of all in the magnets Fe and FeSn, at 1.7 and 2.6 times the measured."}, "notes": ["BoltzTraP2 interpolated the bands from 1716 irreducible k-points. The sums over the Fermi surface are at 300 K, without spin–orbit coupling. The plasma frequency is Drude's, unscreened. All electrons are taken to have one mean free path λ, which isn't calculated. Correlations that make electrons heavier are left out.", "The remaining notes are on the crystal's structure and ground state.", "Dy is calculated as trivalent, with its 4f electrons held in the core, so their moment and levels are left out. Its PAW file is pslibrary's, regenerated with an added f projector that was set by agreement with VASP."], "structure": {"cell": {"a": 9.131, "b": 11.492, "c": 3.658}, "sites": [["Dy", "4g", 0.0561, 0.1272, 0], ["Dy", "4g", 0.1771, 0.414, 0], ["Ru", "4g", 0.1378, 0.6788, 0], ["B", "4h", 0.0159, 0.2871, 0.5], ["B", "4h", 0.0539, 0.5674, 0.5], ["B", "4h", 0.1116, 0.9692, 0.5], ["B", "4h", 0.1323, 0.8143, 0.5], ["B", "4h", 0.2096, 0.2332, 0.5], ["B", "4h", 0.2472, 0.5801, 0.5]], "relaxed_in": "r²SCAN", "starting_structure": "a calculated one from the Materials Project"}, "values": {"plasma_frequency_eV": 1.64, "rms_fermi_velocity_1e5_m_per_s": 3.58, "resistivity_times_mean_free_path_1e-16_ohm_m2": 71.0, "lowest_plasma_frequency_eV": 1.2, "highest_plasma_frequency_eV": 1.84, "resistivity_times_mean_free_path_along_best_axis_1e-16_ohm_m2": 58.4, "resistivity_times_mean_free_path_along_worst_axis_1e-16_ohm_m2": 112}, "ground_state": {"method": "r²SCAN", "program": "our DFT code", "energy_above_hull_meV_per_atom": 0, "magnetic_order_without_4f_moments": "none"}, "notes_on_the_results": {"notes": ["The plasma frequency is 1.84 eV along a, 1.80 along b and 1.20 along c, with a root mean square of 1.64. On their own k-mesh, these sums have 0.085 states per eV and atom at the Fermi level.", "The resistivity times λ is 58.4 × 10⁻¹⁶ Ω m² along a, 61.8 along b and 112 along c, with a harmonic mean of 71.0."]}, "run_times": {"this_property": ["Our DFT code, r²SCAN single point with band energies, 10 runs (36 atoms, 144 k-points): from 19 s (bands at 46 k-points) to 82 s (bands at 858 k-points) on 16 vCPUs (AMD EPYC), summing to 7.8 min.", "BoltzTraP2, band interpolation and Boltzmann transport, 5 runs (36 atoms, 6 bands): from 2 s (46 irreducible k-points) to 20 s (1,716 irreducible k-points) on 4 vCPUs (AMD EPYC), summing to 32 s.", "Together these used 2.1 vCPU-hours."]}}